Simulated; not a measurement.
{"property": "adsorption energy", "adsorbate": "AlBr3", "adsorbate_name": "aluminium tribromide", "adsorbate_formula": "AlBr3", "surface": "α-cristobalite SiO₂(101) with 4.9 single silanols per nm²", "series": ["Adsorption of compounds of Al on α-cristobalite SiO₂(101) with 4.9 single silanols per nm², changing the ligands", "Adsorption of the compounds MBr3 on α-cristobalite SiO₂(101) with 4.9 single silanols per nm², changing the central atom M", "Adsorption of AlBr3 on the metals, nitrides and oxides that meet in selective deposition, changing the surface"], "definition": "The energy of the slab with one adsorbate, less those of the relaxed clean slab and the free adsorbate, so that a negative one means binding. It has no zero-point, thermal or spin–orbit term.", "method": "Plane-wave PAW DFT, with a dipole correction and Gaussian smearing of 0.01 eV, extrapolated to none. r²SCAN+rVV10 relaxed the slabs at a cutoff of 570 eV with the Γ point. rev-vdW-DF2, RPBE-D3, HSE06-D3 and ωB97M-V are self-consistent single points on those structures, at 510 eV (570 for ωB97M-V). D3 is the dftd3 library's, with zero damping for RPBE and Becke–Johnson damping for HSE06. The free adsorbate is in a box, at Γ. The DFT code's cutoffs are the middle of a smooth edge, and its single points have its search for lower electronic states. The slab's runs have no spin, and that with the adsorbate was tested for a magnetic state.", "slab": "The slab was cut from the bulk crystal, with two sheets of tetrahedra. Its lowest layers are held at the bulk's places, and their cut bonds are capped with H. Its top was annealed with the learned potential PET-MAD-S 1.6, and r²SCAN+rVV10 then chose among several forms. Its cell has 64 O, 32 Si and 16 H, and one adsorbate on one side, which is 0.61 per nm².", "search": "The learned potential PET-MAD with D3 and another learned potential proposed poses from 208 starts and 48 further moves. DFT took a few steps in 10 trials, and went on to relax 4. The search was for the whole molecule, and didn't look for its reactions, whose products may lie much lower. Starts were put in contact, so a barrier may lie between the gas and a structure here.", "known_errors": "Against 14 measured energies of small molecules on hydroxylated silica, r²SCAN+rVV10 failed our check. It missed them by 0.51 eV on average (95% of their mean), mostly binding too strongly, and changes between like cases by 0.30 eV (326%). The other methods' errors in the energies were 83% in rev-vdW-DF2, 78% in RPBE-D3, 101% in HSE06-D3 and 93% in ωB97M-V. All but one of those cases set a powder against the best site of a small patch of glass, which has deep hollows and strained Si. They leave out additions across a Si–O bond, by a rule made after the first results. On quartz, the one crystal, r²SCAN+rVV10's error was 5%. None of those adsorbates had Al or Br. In 76 adsorptions of molecules on silicon and, less often, its oxide and nitride, mostly weak ones, the mean differences from our values corrected to CCSD(T) were 8% (0.05 eV) for r²SCAN+rVV10, 10% for rev-vdW-DF2, 12% for ωB97M-V, 15% for RPBE-D3 and 17% for HSE06-D3. In 70 random cases, two searches that were at least as thorough as this one differed by over 0.05 eV in five (by up to 1.2 eV, or about 50%), and in a sixth only one of them found a minimum with the molecule whole. So a lower structure is missed in a few per cent or more. In 25 cases, 1.3 to 2 times the area moved the energy by 0.02 eV on average (1%), and 0.19 at most. In 27 cases on nine crystalline faces, a slab half as thick again moved it by 0.01 eV on average (1%) and 0.08 at most, but on rutile TiO₂(110) the thickness moved it by up to 0.3 eV (12%).", "notes": ["The energies count from a single molecule, but its vapour can be largely dimers or larger clusters, from which it would bind less strongly."], "adsorption_energy_eV": {"r²SCAN+rVV10": -1.69, "rev-vdW-DF2": -1.48, "RPBE-D3": -1.36, "HSE06-D3": -1.79, "ωB97M-V": -1.67}, "agreement": "The 5 functionals agree on the sign. They span 0.43 eV, or 25% of r²SCAN+rVV10's value.", "log10_of_the_desorption_rate_per_s": {"about": "Only an estimate, which takes the binding energy for the barrier. Its prefactor of 1e16 per second is assumed, and could be off by two or three powers of ten. Each 0.1 eV of error in the energy is about another, and r²SCAN+rVV10 mostly binds too strongly, so the true rate is probably higher, and may lie outside the range. A reaction may come first.", "150 °C": {"r²SCAN+rVV10": -4, "range_over_the_functionals": [-5, 0]}, "300 °C": {"r²SCAN+rVV10": 1, "range_over_the_functionals": [0, 4]}}, "in_r²SCAN+rVV10": {"geometry": {"about": "A bond here is a distance within 0.4 Å of the sum of two covalent radii, or 0.3 Å with H.", "binding": "Its Al is bonded to 1 O of the surface. It accepts 2 hydrogen bonds.", "bonds_to_the_surface": {"adsorbate Al (which had bonds to 3 Br) to surface O (which had bonds to 1 H and 1 Si)": {"ang": [1.87], "bond_index_ICOBI": [0.4]}}, "hydrogen_bonds_ang": [{"surface O–H···Br": 2.45}, {"surface O–H···Br": 2.54}], "height_of_its_lowest_Br_over_the_outermost_O_ang": 1.68, "its_most_changed_bonds_free_and_adsorbed_ang": {"Al–Br": [[2.223, 2.31], [2.223, 2.278], [2.223, 2.246]]}, "angles_free_and_adsorbed_deg": {"at its bonded Al": [[120.0, 120.0, 120.0], [113.3, 115.8, 116.1]]}, "largest_move_in_the_slab_but_for_H_ang": {"O": 0.42}, "shortest_distance_to_its_periodic_images_ang": 9.31}, "parts_of_the_energy_eV": {"straining_the_slab": 0.47, "straining_the_adsorbate": 0.4, "joining_the_two_in_those_shapes": -2.56}, "rVV10's_term_within_the_whole_eV": -0.28, "bader_charges_e": {"net_on_the_adsorbate's_atoms": 0.06, "at_its_closest_bonds_before_and_after": {"adsorbate Al (which had bonds to 3 Br)": [2.34, 2.43], "surface O (which had bonds to 1 H and 1 Si)": [-1.45, -1.55]}}, "dipole_of_the_free_adsorbate_debye": 0.01, "shift_of_the_vacuum_level_on_adsorption_eV": 0.53, "vibrations": {"about": "Harmonic and unscaled. The slab is fixed but for atoms bonded to the adsorbate (unless 6.5 or more times as heavy as their partner), so some modes are partly the slab's. The zero-point change is with all of it fixed. The adsorbed list has only modes with over 12% of their kinetic energy on the adsorbate, so it may lack the Al–O stretching against the surface, in which mostly the slab's lighter atom moves. Modes against the surface are rough, and those under 100 cm⁻¹ aren't listed.", "free_per_cm": [510, 507, 231, 169], "adsorbed_per_cm": [471, 437, 355, 194, 112, 101], "change_of_zero_point_energy_on_adsorption_eV": 0.02}, "other_relaxed_structures": [{"binding": "Its Al is bonded to 2 O of the surface. It accepts 2 hydrogen bonds.", "closest_bonds": ["adsorbate Al (which had bonds to 3 Br) to surface O (which had bonds to 1 H and 1 Si), 1.98 Å", "adsorbate Al (which had bonds to 3 Br) to surface O (which had bonds to 1 H and 1 Si), 2.08 Å"], "energy_from_the_same_zero_eV": -1.17}], "structure": {"about": "In Å, from the slab's nearest atom, with z along the outward normal.", "cell_ang": [[12.857, 0.0, 0.0], [-2.052, 12.692, 0.0], [0.0, 0.0, 29.0]], "adsorbate": ["Al -0.33 0.33 1.81", "Br -1.86 -1.35 2.24", "Br -1.18 2.45 1.79", "Br 1.62 0.05 2.87"], "nearest_atoms_of_the_slab": ["O 0.00 0.00 0.00", "H 0.06 -0.97 -0.18", "H -3.36 -0.46 0.51", "H -3.37 2.96 0.62", "H -0.37 -3.18 0.43", "Si 0.15 0.92 -1.41", "O -3.61 0.04 -0.27", "O -4.01 3.53 0.16", "O -1.20 1.73 -1.68", "O 0.03 -2.87 -0.39", "O 1.40 1.92 -1.26"]}}, "orbital_levels_from_the_vacuum_eV": {"about": "A thin slab's edges differ from a thick crystal's, and may be those of either face. An empty level within 1.2 eV of the vacuum is left out.", "r²SCAN+rVV10": {"clean_slab_over_the_whole_zone": {"highest_filled": -8.31, "lowest_empty": -1.59}, "free_adsorbate": {"highest_filled": -7.65, "lowest_empty": -2.07}, "with_the_adsorbate_on_the_mesh": {"highest_filled": -7.54, "lowest_empty": -2.09, "shares_of_those_on_the_adsorbate": [0.97, 0.09]}}, "HSE06": {"clean_slab_over_the_whole_zone": {"highest_filled": -9.17, "lowest_empty": -1.4}, "free_adsorbate": {"highest_filled": -8.22, "lowest_empty": -2.09}, "with_the_adsorbate_on_the_mesh": {"highest_filled": -8.08, "lowest_empty": -1.9, "shares_of_those_on_the_adsorbate": [0.97, 0.16]}}}, "runs_below": "They are those on the slab with its adsorbate, and any that ran out of memory. The references' had like inputs, and are left out with their warnings. The first steps were stopped after six on purpose, which the DFT code can call a failure.", "run_times": ["relaxations with a learned potential, and not DFT (116 atoms): 45 s on one shared H100.", "search for poses with the learned potential PET-MAD-S 1.6.0 and D3 (116 atoms): 1,175 s on 16 vCPUs (Intel Xeon).", "r²SCAN+rVV10 first steps from several poses in the DFT code, 3 runs (116 atoms): 195 to 554 s each on 8 vCPUs (AMD EPYC).", "r²SCAN+rVV10 relaxation, 4 runs (116 atoms): 28 to 166 s each on 8 vCPUs (AMD EPYC, Intel Xeon).", "r²SCAN+rVV10 forces at displaced structures, for vibrations, in the DFT code (116 atoms): 1,337 s on 8 vCPUs (AMD EPYC).", "r²SCAN+rVV10 single point, 3 runs (116 atoms): 91 to 157 s each on 8 vCPUs (AMD EPYC).", "rev-vdW-DF2 and RPBE single points (116 atoms): 39 s on 8 vCPUs (AMD EPYC).", "HSE06 single point (116 atoms): 15 s on one H200.", "ωB97M-V single point (116 atoms): 19 s on one H200."]}